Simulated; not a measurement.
{"formula": "AgB3O5", "space_group": "Pna2_1", "property": "surface energy and band edges", "of": {"face": "(0 1 1)", "terminations": ["O, with Ag at 0.30 Å beneath it as cut", "O, with O at 0.47 Å and AgB at 0.66 Å beneath it as cut"]}, "method": {"name": "r²SCAN on a slab", "program": "dft"}, "notes": ["The cut parts a slightly buckled plane of atoms, and a face that ends in the whole plane can have very different values.", "The slab's two sides differ, so its energy and stress are their means, and any pair of numbers is in the order of the terminations.", "The slab is bare and stoichiometric. A learned potential (PET-OMat) chose its cut.", "The remaining notes are on the crystal's structure and ground state.", "r²SCAN puts Cu's and Ag's filled d levels too high, so such a compound's gap is typically 0.8 to 1.5 eV too narrow, and can close."], "caution": "Some of these results are doubtful; see the notes after them.", "values": {"mean_surface_energy_J_per_m2": null, "ionisation_energy_eV": null, "electron_affinity_eV": null}, "structure": {"cell": {"a": 10.349, "b": 8.317, "c": 3.874}, "sites": [["Ag", "4a", 0.0776, 0.0877, 0], ["B", "4a", 0.028, 0.3981, 0.4226], ["B", "4a", 0.1636, 0.7447, 0.1554], ["B", "4a", 0.1861, 0.4584, 0.9647], ["O", "4a", 0.035, 0.7448, 0.0617], ["O", "4a", 0.0727, 0.5072, 0.7214], ["O", "4a", 0.1324, 0.3518, 0.2137], ["O", "4a", 0.2058, 0.8882, 0.2849], ["O", "4a", 0.2352, 0.6095, 0.1166]], "relaxed_in": "r²SCAN", "starting_structure": "a calculated one from the Materials Project", "slab": {"atoms": 180, "thickness_A": 17.6, "surface_cell": {"a": 9.17, "b": 10.35, "gamma": 90.0}}}, "ground_state": {"method": "r²SCAN", "program": "dft", "energy_above_hull_meV_per_atom": 7, "magnetic_order": "none"}, "notes_on_the_results": {"notes": ["As cut, the slab has an electric field inside, from a polar cut or from charge that passes between its sides, and it wasn't relaxed. Another termination of this face needn't have one. Such a field tilts a slab's levels, and makes its energy depend on its thickness. So its figures are unreliable, and none is given as a value.", "The cut breaks 6.3 Ag–O (2.41 to 2.49 Å) and 6.3 B–O (1.42 to 1.54 Å) bonds per nm², besides 2.1 Ag–O (2.83 Å) contacts, for the two new faces together.", "The remaining notes are on the crystal's structure and ground state.", "The crystal lies 7 meV per atom above another structure of this formula, one built by analogy with a form of LiB₃O₅, in space group Pna2_1 too but 11% larger in volume."], "on_the_method": {"known_error": "None applies, since it gives no value."}}, "run_times": {"this_property": ["The learned potential PET-OMat, first guess at the structure, which DFT may not use (36 atoms): 16 s on 4 vCPUs (AMD EPYC).", "The learned potential PET-OMat, screening and relaxations of candidate slabs, 8 runs: from 10 s (at most 128 atoms) to 17 min (at most 200 atoms, 6 faces) on 16 vCPUs, summing to 43 min.", "r²SCAN single point, 14 runs: from 12 s (36 atoms, 18 k-points, cell with vacuum) to 12 min (216 atoms, 30 k-points, cell with vacuum) on 16 vCPUs (AMD EPYC), summing to 43 min.", "r²SCAN single point, 6 runs (36 atoms): from 21 s (8 k-points, cell with vacuum) to 40 s (54 k-points) on 4 vCPUs (AMD EPYC), summing to 2.9 min.", "r²SCAN relaxation in a fixed cell, 4 runs (10 k-points, cell with vacuum): from 26 s (36 atoms, 10 steps) to 81 s (108 atoms, 12 steps) on 16 vCPUs (AMD EPYC), summing to 3.0 min.", "r²SCAN single point with band energies, 2 runs (cell with vacuum): 69 s (72 atoms, 18 k-points, bands at 35 k-points) and 1.7 min (108 atoms, 12 k-points, bands at 26 k-points) on 16 vCPUs (AMD EPYC).", "r²SCAN single point with band energies, 2 runs (36 atoms, bands at 1 k-point): 19 s (30 k-points) and 20 s (32 k-points) on 4 vCPUs (AMD EPYC).", "HSE06 single point with band energies (36 atoms, 32 k-points, bands at 1 k-point): 70 s on 16 vCPUs (AMD EPYC).", "HSE06 single point, 2 runs (8 k-points, cell with vacuum): 44 s (36 atoms) and 2.3 min (72 atoms) on 16 vCPUs (AMD EPYC).", "Together these used 26 vCPU-hours.", "These runs were for 5 cuts of its faces together."]}}